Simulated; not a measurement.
{"formula": "NaP3O8", "space_group": "C2/m", "property": "relaxed structure and formation energy", "method": {"name": "r²SCAN", "program": "dft", "known_error": "On oxides and halides in our tests, it missed measured formation enthalpies by 0.07 eV per atom and volumes by 1% on average. Its competing phases and elements may have used any of our builds. Put on one zero, their energies agreed within 0.13 meV per atom in nine of ten, but about one magnetic run in fifty ended in another state."}, "notes": ["The hull is built from a list of measured and predicted phases of these elements, in the same method. Most of those were relaxed by a learned potential and then loosely by DFT, which in a few left the potential's cell as it was.", "A label such as P1 counts that element's sites, in the structure's order.", "The formation energy is relative to bcc Na, black P (measured enthalpies usually start from red P or else from white P, which lies higher) and O₂ molecules.", "Our list of phases has no other structure of this formula, so none was compared.", "The gap in r²SCAN is typically 20 to 30% too narrow, by our tests."], "structure": {"cell": {"a": 7.53, "b": 4.87, "c": 7.235, "beta": 92.34}, "sites": [["Na", "2a", 0, 0, 0], ["P", "2c", 0, 0, 0.5], ["P", "4i", 0.3594, 0, 0.7023], ["O", "4i", 0.2187, 0, 0.5393], ["O", "4i", 0.298, 0, 0.8922], ["O", "8j", 0.0204, 0.2427, 0.3317]], "relaxed_in": "r²SCAN", "before_relaxation": {"source": "a calculated one from the Open Quantum Materials Database", "space_group": "C2/m", "cell": {"a": 7.513, "b": 4.893, "c": 6.821, "beta": 92.87}, "sites": [["Na", "2a", 0, 0, 0], ["P", "2c", 0, 0, 0.5], ["P", "4i", 0.3617, 0, 0.716], ["O", "4i", 0.2205, 0, 0.5403], ["O", "4i", 0.3014, 0, 0.9179], ["O", "8j", 0.0174, 0.242, 0.3201]]}}, "values": {"formation_energy_eV_per_atom": -2.198, "energy_above_hull_meV_per_atom": 40, "cohesive_energy_eV_per_atom": 5.03, "band_gap_eV": 5.45, "gap_is_direct": false, "least_direct_gap_eV": 5.55, "density_g_per_cm3": 3.06, "volume_Å3_per_atom": 11.04, "magnetic_order": "none", "dimensions_of_bonding": 3, "is_polar": false, "nearest_neighbours_Å": {"P–O": 1.47, "Na–O": 2.41}, "neighbours": {"Na": "10 O (2 at 2.41, 4 at 2.67 and 4 at 2.96 Å)", "P1": "6 O (2 at 1.66 and 4 at 1.71 Å)", "P2": "4 O (1 at 1.47, 1 at 1.55 and 2 at 1.57 Å)", "O1": "2 P at 1.55 and 1.66 Å (140° apart)", "O2": "1 P at 1.47 Å and 3 Na (1 at 2.41 and 2 at 2.96 Å)", "O3": "2 P at 1.57 and 1.71 Å (137° apart) and 1 Na at 2.67 Å"}, "lowest_mixture_of_other_formulas": [{"formula": "P2O5", "space_group": "Pnma", "share_of_atoms": 0.583, "formation_energy_eV_per_atom": -2.118, "structure_is_from": "the Materials Project"}, {"formula": "NaPO3", "space_group": "P-1", "share_of_atoms": 0.417, "formation_energy_eV_per_atom": -2.407, "structure_is_from": "the Materials Project"}], "energy_above_that_mixture_meV_per_atom": 40}, "notes_on_the_results": {"notes": ["DFT reaches this structure both by itself and after a learned potential has taken the relaxation's first steps. No distortion of lower symmetry was looked for, except any that an order of spins or orbitals brings, so the crystal may be unstable against one.", "Through its 10 O, Na shares edges with 6 Na and 6 P, and corners with 2 P. Through its 6 O, P1 shares edges with 2 Na, and corners with 6 P (P–O–P 137 to 140°). Through its 4 O, P2 shares edges with 2 Na, and corners with 1 Na and 3 P (P–O–P 137 to 140°).", "No moments survive from a start with parallel spins.", "The band gap is indirect, from the zone-boundary point k = (1, 0, 0) to Γ. The least direct gap lies at the zone-boundary point k = (1, 0, 0). Here k is in the reciprocal axes of the conventional cell."]}, "run_times": {"relaxation_and_ground_state": ["The learned potential PET-MAD, first guess at the structure, which DFT may not use (12 atoms): 16 s on 4 vCPUs (AMD EPYC).", "r²SCAN single point, 3 runs (12 atoms): from 19 s (75 k-points, spin-polarised) to 19 s (288 k-points) on 4 vCPUs (Intel Xeon), summing to 57 s.", "r²SCAN relaxation, 2 runs (12 atoms, 6 steps): 15 s (48 k-points) and 18 s (75 k-points) on 4 vCPUs (Intel Xeon).", "r²SCAN single point with band energies (12 atoms, 75 k-points, bands at 149 k-points): 10 s on 16 vCPUs (Intel Xeon).", "r²SCAN single point with band energies, 2 runs (12 atoms, 75 k-points): 7 s (bands at 11 k-points) and 13 s (bands at 22 k-points) on 4 vCPUs (Intel Xeon).", "Together these used 11 vCPU-minutes."]}}